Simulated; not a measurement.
{"formula": "IrO2", "space_group": "Pa-3", "property": "surface energy and work function", "of": {"face": "(1 0 0)", "termination": "O, with Ir at 0.74 Å beneath it as cut"}, "method": {"name": "r²SCAN on a slab", "program": "dft", "known_error": "In our r²SCAN tests on four faces of Fe and Ni, work functions were 0.25 to 1.0 eV too low, and Fe's mean surface energy matched measurement; other magnets' are untested."}, "notes": ["The slab was started in the crystal's magnetic order, and no other was tried at the face.", "The surface stress is rough: in our test on one face of a metal, it went from 0.8 to 1.9 N/m with the mesh and the thickness.", "The cut breaks 16.8 Ir–O (2.00 Å) bonds per nm², for the two new faces together.", "The slab is bare and stoichiometric. A learned potential (PET-OMat) chose its cut and starting positions, from which r²SCAN relaxed it. A reconstruction may have been missed, and no other thickness was tried.", "The values leave out spin–orbit coupling.", "The remaining notes are on the crystal's structure and ground state.", "A real form can lie above another if it is made at high pressure or temperature. DFT can also misrank two forms, as r²SCAN puts rutile above anatase, and hcp Co above bcc.", "Without a U, r²SCAN can turn an insulating oxide or halide with moments into a metal.", "r²SCAN can give a metal moments that are too large, or that the real one lacks, and can choose the wrong order."], "caution": "The crystal's structure or ground state is in some doubt; see the notes after the results.", "structure": {"cell": {"a": 4.884}, "sites": [["Ir", "4a", 0, 0, 0], ["O", "8c", 0.3494, 0.3494, 0.3494]], "relaxed_in": "r²SCAN", "starting_structure": "a calculated one from the Materials Project", "slab": {"atoms": 36, "thickness_A": 14.7, "surface_cell": {"a": 4.88, "b": 4.88, "gamma": 90.0}}}, "values": {"surface_energy_J_per_m2": 2.14, "work_function_eV": 5.51, "tensile_surface_stress_averaged_over_directions_N_per_m": -0.1, "outer_atoms_move_out_from_slab_middle_A": {"O": -0.01}}, "ground_state": {"method": "r²SCAN", "program": "dft", "energy_above_hull_meV_per_atom": 82, "magnetic_order": "ferromagnetic"}, "notes_on_the_results": {"notes": ["The remaining notes are on the crystal's structure and ground state.", "The crystal lies 82 meV per atom above another structure of this formula, a measured one (COD 2101854) in space group P4_2/mnm.", "Spin–orbit coupling takes the ground state's density of states at the Fermi level from 0.48 to 0.60 per eV per atom."]}, "run_times": {"this_property": ["The learned potential PET-OMat, first guess at the structure, which DFT may not use (12 atoms): 9 s on 4 vCPUs (Intel Xeon).", "The learned potential PET-OMat, screening and relaxations of candidate slabs, 3 runs (at most 96 atoms): from 70 s (1 face) to 3.2 min (8 faces) on 16 vCPUs (AMD EPYC), summing to 5.7 min.", "r²SCAN relaxation in a fixed cell, 3 runs (spin-polarised, cell with vacuum): from 53 s (48 atoms, 36 k-points, 5 steps) to 3.9 min (36 atoms, 64 k-points, 7 steps) on 16 vCPUs, summing to 7.5 min.", "r²SCAN single point, 6 runs (spin-polarised): from 29 s (12 atoms, 2,016 k-points) to 3.9 min (36 atoms, 96 k-points, cell with vacuum) on 16 vCPUs, summing to 8.9 min.", "Together these used 5.9 vCPU-hours.", "These runs were for 3 cuts of its faces together."]}}